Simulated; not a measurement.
{"formula": "NbGaSi", "space_group": "Cmcm", "property": "electric field gradients and quadrupole couplings", "method": {"name": "r²SCAN", "program": "dft", "known_error": "In our tests on 74 crystals, 83 quadrupole couplings of various elements lay typically 10% from the measured ones, and within 25% four times in five, though small ones can be far off."}, "notes": ["The gradients are for atoms at rest. Vzz is the tensor's principal value of largest size. A coupling is the size of eQVzz/h, for the isotope's tabulated quadrupole moment Q (Stone, IAEA, INDC(NDS)-0833, 2021)."], "caution": "Some of these results are doubtful; see the notes after them.", "values": {"sites": {"Nb": {"Vzz_1e21_V_per_m2": -3.11, "asymmetry": 0.26, "isotope": "93Nb", "quadrupole_coupling_size_MHz": 24.1, "highest_NQR_line_MHz": 3.99}, "Ga": {"Vzz_1e21_V_per_m2": -2.32, "asymmetry": 0.61, "Vzz_axis": "along b", "isotope": "69Ga", "quadrupole_coupling_size_MHz": 9.6, "highest_NQR_line_MHz": 5.08}, "Si": {"Vzz_1e21_V_per_m2": 3.87, "asymmetry": 0.34}}}, "structure": {"cell": {"a": 3.605, "b": 14.103, "c": 3.635}, "sites": [["Nb", "4c", 0, 0.0964, 0.25], ["Ga", "4c", 0, 0.7496, 0.25], ["Si", "4c", 0, 0.4423, 0.25]], "relaxed_in": "r²SCAN", "starting_structure": "a calculated one from the Alexandria database"}, "ground_state": {"method": "r²SCAN", "program": "dft", "energy_above_hull_meV_per_atom": 0, "magnetic_order": "none"}, "notes_on_the_results": {"notes": ["By Löwdin's projections, Ga's p orbital along the axis of Vzz holds 0.80 electrons, and the two across it 0.69 each on average. These counts move charge from anions to cations, so they compare only between sites with like neighbours, and to about 0.03 electron. In our tests an imbalance of under 0.2 electron followed the gradient poorly.", "At Nb and Si, a coarser mesh of k-points may change the gradient by up to a quarter, or by 0.04 × 10²¹ V/m² where it is small."]}, "run_times": {"this_property": ["r²SCAN single point with electric field gradients (6 atoms, 4,320 k-points): 13 s on 16 vCPUs (AMD EPYC).", "r²SCAN single point with electric field gradients (6 atoms, 1,944 k-points): 23 s on 4 vCPUs (AMD EPYC).", "r²SCAN single point (6 atoms, 1,080 k-points): 19 s on 4 vCPUs (AMD EPYC).", "Together these used 6.3 vCPU-minutes."]}}